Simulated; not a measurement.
{"formula": "UAuGe", "space_group": "P6_3/mmc", "property": "magnetic ground state among collinear orders", "method": {"name": "r²SCAN", "program": "our DFT code", "known_error": "On compounds of Ce, Yb and the actinides in our tests, it told rightly whether a magnet has a net moment or is an antiferromagnet in 29 of 41, and gave moments to 30 of 43 that have no magnetic order. Its competing phases and elements may have used any of our builds. Put on one zero, their energies agreed within 0.13 meV per atom in nine of ten, but about one magnetic run in fifty ended in another state."}, "notes": ["The moments are spins alone, and a site's is that within a sphere whose radius is about 0.4 of its atom's shortest bond.", "A label such as U1 counts that element's sites, in the structure's order.", "The values with spin–orbit coupling rest on a further run, with no atom moved and the spins started along c. All the others leave it out. A small change in an actinide's spin doesn't show that the coupling matters little.", "A partly filled 5f shell has several states in r²SCAN, and a calculation can end in one that is up to 0.1 eV per atom above the lowest, with another gap and another ranking of the magnetic orders. In our tests, r²SCAN's volumes for metals with moments on uranium ran from 4% too small to 7% too large.", "The moments on uranium are the spins alone, without the orbital moment, which opposes the spin and is usually as large or larger. The real moments on uranium, and their order, may be quite different, and in many such metals they vanish.", "The fillings of the 5f orbitals in these states weren't compared, so some of the difference between them may not be a coupling of the spins.", "DFT can miss strong correlation in the 5f bands of uranium, so the real states at the Fermi level may be quite different.", "r²SCAN can give a metal moments that are too large, or that the real one lacks, and can choose the wrong order."], "caution": "Some of these results are doubtful; see the notes after them.", "values": {"magnetic_order": "antiferromagnetic", "kind_of_order_is_decided_in_this_method": true, "net_moment_μB_per_formula_unit": 0.0, "site_moments_μB": {"U1": [2.56, -2.56], "U2": [2.51, -2.51]}, "with_spin_orbit": {"sizes_of_spin_moments_μB": {"U": 2.37}}, "without_it_on_the_same_k_points": {"sizes_of_spin_moments_μB": {"U": 2.54}}, "list_of_orders_from_another_structure_or_filling": [{"order": "the ground state's order (spins opposed in none of the U1–U2 pairs at 3.96 Å and 2/3 of the U1–U1 pairs at 4.38 Å)", "energy_meV_per_magnetic_atom": -102}, {"order": "spins opposed in half of the U1–U2 pairs at 3.96 Å and 2/3 of the U1–U1 pairs at 4.38 Å", "energy_meV_per_magnetic_atom": -55}, {"order": "spins opposed in all of the U1–U2 pairs at 3.96 Å and 2/3 of the U1–U1 pairs at 4.38 Å", "energy_meV_per_magnetic_atom": -45}, {"order": "parallel spins", "energy_meV_per_magnetic_atom": 0}]}, "structure": {"cell": {"a": 4.408, "c": 15.803}, "sites": [["U", "2a", 0, 0, 0], ["U", "2b", 0, 0, 0.25], ["Au", "4f", "1/3", "2/3", 0.1407], ["Ge", "4f", "1/3", "2/3", 0.6119]], "relaxed_in": "r²SCAN", "starting_structure": "a measured one from the Crystallography Open Database"}, "ground_state": {"method": "r²SCAN", "program": "our DFT code", "energy_above_hull_meV_per_atom": 0}, "repeats": [{"of": "relaxation and ground state", "report": ["VASP relaxed UAuGe again in r²SCAN, from our DFT code's structure but with its own starting spins, with VASP's own PAW files and energies of the elements. Our DFT code's values are in brackets.", "It has space group P6_3/mmc, with a = 4.379 Å (4.408 Å), c = 15.845 Å (15.803 Å), and no atom shifted by more than 0.057 Å within the cell.", "Formation energy: −0.489 eV per atom (−0.487).", "Volume: 21.93 Å³ per atom (22.16).", "Net moment: 0.00 μB per formula unit (0.00).", "Largest site moment: 2.49 μB (2.56).", "Magnetism: antiferromagnetic, with no net moment. Spins are parallel out to 3.96 Å, and opposed in 2/3 of the U1–U1 pairs at 4.38 Å and in 2/3 of the U2–U2 pairs at 4.38 Å. The spins form alternating (100) layers, 3.8 Å apart. The moments within atomic spheres, whose radii are about 0.4 of each atom's shortest bond and so grow with it, are U1 ±2.49, U2 ±2.43 μB.", "This is the lowest state found from seven collinear starts. On the structure relaxed from parallel spins, rougher runs with fewer k-points give the states these energies in meV per U, by the share of pairs that are opposed: this order (none of U1–U2 at 3.96 Å and 2/3 of U1–U1 at 4.38 Å), −102; all of U1–U2 at 3.96 Å and 2/3 of U1–U1 at 4.38 Å, −42; half of U1–U2 at 3.96 Å and 2/3 of U1–U1 at 4.38 Å, −36; parallel, 0. With the full k-points, this state lies 105 meV per U below parallel spins. Relaxing this state failed or led to another, so its structure is not its own minimum. The list leaves out further states, from +1.0 up.", "The fillings of the 5f orbitals in these states weren't compared, so some of the difference between them may not be a coupling of the spins. A test from parallel spins can end in the filling that they have here, and so can't rule that out.", "VASP gave no result for the bands, so that hasn't been repeated."], "run_times": {"this_calculation": ["VASP, r²SCAN single point, 4 runs (12 atoms, light settings): from 11 min (32 k-points, spin-polarised) to 73 min (192 k-points) on 4 vCPUs (AMD EPYC), summing to 3.0 h.", "VASP, r²SCAN single point, 8 runs (spin-polarised): from 13 min (12 atoms, 192 k-points, light settings) to 5.0 h (24 atoms, 96 k-points) on 16 vCPUs, summing to 23 h.", "The learned potential PET-OMat, finite-difference Hessian to precondition DFT's relaxation, 5 runs: from 7 s to 12 s (both of those: 24 atoms) on 4 vCPUs (AMD EPYC), summing to 48 s.", "VASP, r²SCAN relaxation, 3 runs (12 atoms, spin-polarised): from 23 min (98 k-points, 6 steps) to 1.9 h (243 k-points, 5 steps) on 16 vCPUs (AMD EPYC), summing to 3.2 h.", "VASP, r²SCAN relaxation, 3 runs (24 atoms, spin-polarised): from 1.7 h (40 k-points, 4 steps) to 2.2 h (96 k-points, 4 steps) on 32 vCPUs (Intel Xeon), summing to 6.1 h.", "VASP, r²SCAN single point with band energies, 3 runs (24 atoms, 100 k-points, bands at 70 k-points, spin-polarised): 1.9 to 2.7 h each on 32 vCPUs (AMD EPYC), summing to 6.6 h.", "Together these used 843 vCPU-hours."]}}], "notes_on_the_results": {"notes": ["By their coarse meshes of k-points, the list's energies can be several meV off.", "Learned potentials relaxed some other structures of this formula and put them higher, and DFT didn't calculate them, so one may still be lower.", "Spins are parallel out to 3.95 Å, and opposed in 2/3 of the U1–U1 pairs at 4.41 Å and in 2/3 of the U2–U2 pairs at 4.41 Å. The spins form alternating (100) layers, 3.8 Å apart.", "This is the lowest state found from seven collinear starts. The list's distances and energies, per U, are from rougher runs with fewer k-points, on the structure to which parallel spins first relaxed. With the two compared states relaxed and with the full k-points, this state lies 35 meV per U below parallel spins. The list leaves out further states, from −3.2 up.", "Parallel spins gain 80 meV per U by a distortion that changes the crystal's symmetry, to which an opposed order led, and the comparison allows for that. Much of that gain may come from another filling of the f orbitals, and not from the atoms' moves.", "In its magnetic order, a distortion strains the crystal by up to 0.2% and shifts atoms by up to 0.02 Å, which is averaged out in the structure that is given.", "The list is from before parallel spins gained 80 meV per U, so its differences hold much of that gain, and aren't couplings of the spins."]}}